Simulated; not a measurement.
{"material": "amorphous Si₅₂Y₂₃Al₁₈Ba₇ oxynitride with 33% N", "family": "silicate glasses and oxynitrides", "design": {"base": "Si", "second": "Ba", "second_percent": 7, "third": "Al", "third_percent": 18, "fourth": "Y", "fourth_percent": 23, "nitrogen": 33}, "nominal_atomic_percent": {"Al": 7.26, "Ba": 2.82, "N": 19.7, "O": 39.99, "Si": 20.96, "Y": 9.27}, "method": "One cell of this glass, which learned potentials quenched from the melt and DFT then relaxed. One cell's values scatter about the glass's. Springs kept the hot anions from pairing. So fast a quench leaves more disorder than a real glass has, and the composition may really crystallise or unmix. VASP then calculated the cells in r²SCAN+rVV10 at one k-point, without spin. A cell counts as relaxed if no force is over 0.15 eV/Å. A learned potential proposes how the ions follow a strain or a field, and directions in which it slides are pinned. That can leave one cell's modulus a fifth too high. The moduli are Voigt's averages, an upper bound. Neighbours are counted within 1.32 times the cation's usual distance to its three nearest anions, and their means are over the cations. The mean bond length averages each kind of bond's median. The formation energy is from the elements' crystals and molecules, whose runs had their own cutoff and k-meshes, with no correction. The electrons' responses are plain r²SCAN's. The spectrum is of independent electrons on a finer mesh, with the empty bands raised by HSE06's shift. Tauc's line is fitted where α is 30,000 to 200,000 per cm, and no gap is given where it ends well below the cells' lowest transitions. The index is at 633 nm, from ε∞ in a finite field, with that spectrum's dispersion.", "check_against_measurements": {"summary": "Against measurements on dense films and bulk glasses of oxides and oxynitrides, this method's mean error, and its root-mean-square error in a change, were: density 1% low and 5% (45 cases); Young's modulus 18% low and 21% (29 cases); index 1% high and 3% (34 cases); dielectric constant κ 3% low and 37% (76 cases); Tauc gap 13% low and 23% (31 cases, and 1 with no value). Over amorphous materials of all sorts, they were 1% high and 2% for 50 bond lengths, and 1% high and 13% for 53 coordination numbers. No formation energy or thermal conductivity was compared.", "properties": {"density": {"bar": "met", "least_change_taken_as_resolved": "12%"}, "Young's modulus": {"bar": "missed, with an error in a change of 21% (23% among films), against a bar of 11% and 64% for predicting no change", "least_change_taken_as_resolved": "26%"}, "refractive index": {"bar": "missed, with an error in a change of 4.1% among films, against a bar of 3.5% and 19% for predicting no change", "least_change_taken_as_resolved": "7%"}, "dielectric constant κ": {"bar": "missed, with an error in a change of 37% (45% among films), against a bar of 15% and 90% for predicting no change", "least_change_taken_as_resolved": "45%"}, "Tauc gap": {"bar": "missed, with an error in a change of 23%, against a bar of 9% and 39% for predicting no change", "least_change_taken_as_resolved": "26%"}, "mean bond length": {"bar": "missed, with an error in a change of 2.7% among films, against a bar of 2% and 22% for predicting no change", "least_change_taken_as_resolved": "4%"}, "mean coordination number": {"bar": "missed, with an error in a change of 13% (15% among films), against a bar of 10% and 69% for predicting no change", "least_change_taken_as_resolved": "17%"}}}, "atoms_in_the_cell": {"Al": 7, "Ba": 3, "N": 20, "O": 39, "Si": 21, "Y": 9}, "density_g_per_cm3": 3.672, "youngs_modulus_gpa": 104.199, "mean_coordination": 4.925, "mean_bond_length_angstrom": 2.054, "formation_energy_ev_per_atom": -2.561, "bulk_modulus_gpa": 84.665, "shear_modulus_gpa": 40.235, "failures": [], "structure_from_the_learned_potential": {"cubic_cell_side_angstrom": 10.973, "positions_angstrom": {"Al": [[3.372, 10.432, 2.892], [2.016, 9.685, 5.949], [6.369, 6.386, 0.55], [1.379, 2.327, 5.928], [5.123, 9.745, 0.185], [8.449, 1.262, 7.656], [2.443, 4.879, 4.325]], "Ba": [[6.083, 2.394, 10.059], [2.869, 4.349, 9.105], [9.677, 0.965, 3.785]], "N": [[10.408, 3.212, 2.521], [2.516, 0.824, 1.864], [0.728, 6.988, 8.682], [4.857, 5.488, 7.894], [5.145, 0.659, 6.152], [9.544, 8.977, 8.539], [2.247, 0.807, 6.135], [10.756, 6.435, 1.493], [2.028, 3.069, 4.006], [6.776, 7.648, 7.599], [0.603, 5.294, 4.203], [0.108, 4.254, 9.579], [8.026, 5.84, 1.241], [4.128, 1.281, 3.754], [4.972, 9.49, 2.618], [8.953, 8.453, 0.464], [9.376, 2.847, 7.775], [5.53, 3.587, 5.774], [7.746, 9.86, 2.576], [0.557, 9.441, 7.136]], "O": [[2.799, 1.287, 10.09], [3.09, 4.93, 5.934], [3.19, 9.694, 7.462], [3.323, 9.722, 0.181], [6.687, 7.25, 3.1], [9.318, 0.178, 0.714], [3.442, 10.026, 4.715], [1.043, 9.402, 9.889], [2.781, 5.977, 0.583], [9.057, 0.001, 6.565], [8.277, 0.515, 9.272], [2.106, 8.95, 2.544], [6.155, 8.224, 0.755], [6.878, 1.954, 7.535], [5.211, 5.299, 1.174], [10.535, 9.701, 2.29], [2.308, 7.88, 5.502], [8.602, 2.542, 10.894], [9.892, 5.497, 7.428], [6.503, 6.501, 9.858], [4.949, 0.546, 0.519], [1.149, 2.55, 7.724], [10.715, 1.491, 9.668], [6.95, 4.599, 3.521], [10.82, 2.809, 5.238], [3.42, 5.787, 3.161], [6.028, 9.104, 5.231], [0.8, 10.164, 4.547], [7.323, 2.064, 4.368], [0.136, 7.734, 3.87], [8.191, 4.304, 5.711], [9.44, 6.216, 10.089], [9.041, 6.258, 3.727], [9.42, 8.364, 5.867], [4.386, 2.508, 8.063], [7.48, 4.899, 8.151], [3.443, 3.489, 1.786], [5.804, 9.782, 9.531], [5.343, 6.281, 5.328]], "Si": [[3.016, 2.206, 2.817], [8.693, 4.304, 7.261], [10.803, 2.858, 8.671], [0.23, 8.65, 8.701], [3.682, 0.666, 5.299], [9.34, 6.874, 0.642], [9.78, 9.54, 6.954], [6.463, 8.775, 2.336], [0.312, 3.59, 3.84], [3.276, 0.475, 0.396], [5.412, 2.203, 6.87], [4.72, 5.083, 6.279], [0.672, 9.168, 3.333], [3.678, 5.138, 1.651], [6.335, 6.143, 8.272], [6.975, 3.576, 4.829], [9.083, 9.73, 1.498], [10.65, 6.321, 3.182], [9.243, 1.147, 10.403], [7.685, 5.877, 2.89], [10.579, 5.762, 8.972]], "Y": [[0.429, 7.058, 6.137], [1.768, 7.963, 0.433], [1.929, 0.258, 8.421], [5.271, 9.577, 7.371], [7.395, 7.492, 5.549], [7.657, 8.578, 9.517], [6.171, 0.144, 4.095], [9.896, 4.093, 0.669], [4.153, 7.818, 4.304]]}}, "structure_relaxed_by_dft": {"cubic_cell_side_angstrom": 10.939, "positions_angstrom": {"Al": [[3.372, 10.402, 2.857], [2.024, 9.666, 5.923], [6.34, 6.357, 0.55], [1.401, 2.334, 5.905], [5.092, 9.755, 0.244], [8.407, 1.256, 7.641], [2.425, 4.862, 4.342]], "Ba": [[6.05, 2.51, 10.061], [2.878, 4.292, 9.155], [9.684, 0.925, 3.765]], "N": [[10.36, 3.197, 2.532], [2.464, 0.825, 1.869], [0.749, 7.001, 8.739], [4.846, 5.439, 7.902], [5.146, 0.646, 6.125], [9.49, 8.92, 8.465], [2.251, 0.799, 6.09], [10.715, 6.365, 1.496], [2.016, 3.052, 4.013], [6.748, 7.629, 7.572], [0.584, 5.268, 4.227], [0.147, 4.242, 9.552], [7.993, 5.798, 1.234], [4.127, 1.295, 3.723], [4.983, 9.495, 2.515], [8.975, 8.415, 0.434], [9.346, 2.84, 7.764], [5.508, 3.563, 5.767], [7.768, 9.801, 2.581], [0.546, 9.414, 7.091]], "O": [[2.747, 1.37, 10.072], [3.058, 4.888, 5.956], [3.176, 9.661, 7.446], [3.283, 9.745, 0.172], [6.646, 7.212, 3.09], [9.294, 0.179, 0.732], [3.453, 9.995, 4.674], [1.006, 9.46, 9.836], [2.761, 5.982, 0.577], [9.001, 0.007, 6.524], [8.254, 0.476, 9.244], [2.155, 8.891, 2.532], [6.169, 8.189, 0.744], [6.845, 1.964, 7.551], [5.178, 5.26, 1.162], [10.567, 9.648, 2.236], [2.32, 7.846, 5.48], [8.548, 2.526, 10.867], [9.904, 5.483, 7.407], [6.482, 6.472, 9.833], [4.904, 0.615, 0.512], [1.155, 2.534, 7.7], [10.676, 1.492, 9.651], [6.894, 4.578, 3.519], [10.78, 2.774, 5.244], [3.394, 5.757, 3.16], [6.013, 9.062, 5.176], [0.82, 10.122, 4.513], [7.331, 2.056, 4.363], [0.148, 7.697, 3.846], [8.169, 4.311, 5.691], [9.398, 6.161, 10.053], [9.0, 6.226, 3.719], [9.375, 8.354, 5.79], [4.33, 2.459, 8.033], [7.475, 4.894, 8.126], [3.379, 3.484, 1.755], [5.745, 9.754, 9.531], [5.305, 6.252, 5.328]], "Si": [[2.986, 2.202, 2.809], [8.687, 4.301, 7.238], [10.78, 2.851, 8.648], [0.211, 8.653, 8.668], [3.687, 0.664, 5.264], [9.313, 6.828, 0.639], [9.736, 9.511, 6.898], [6.474, 8.739, 2.318], [0.295, 3.573, 3.856], [3.23, 0.529, 0.393], [5.388, 2.178, 6.859], [4.693, 5.049, 6.283], [0.714, 9.114, 3.303], [3.642, 5.129, 1.646], [6.319, 6.124, 8.253], [6.951, 3.564, 4.827], [9.091, 9.675, 1.489], [10.61, 6.278, 3.182], [9.205, 1.13, 10.377], [7.648, 5.838, 2.876], [10.575, 5.754, 8.964]], "Y": [[0.433, 7.056, 6.123], [1.753, 7.976, 0.353], [1.95, 0.292, 8.387], [5.251, 9.53, 7.361], [7.372, 7.443, 5.517], [7.616, 8.575, 9.5], [6.182, 0.154, 4.071], [9.878, 4.06, 0.669], [4.152, 7.795, 4.272]]}}, "run_times": ["melt and quench on the learned potential PET-MAD-S 1.6 (with VASP's single points, to correct its pressure), 6 runs (97 to 102 atoms): 3,398 to 3,812 s each on 4 vCPUs (Intel Xeon).", "r²SCAN+rVV10 relaxation in VASP, 6 runs (97 to 102 atoms): 378 to 1,157 s each on 16 vCPUs (AMD EPYC, Intel Xeon).", "r²SCAN response to a field in VASP, 4 runs (97 to 102 atoms): 1,113 to 1,707 s each on 16 vCPUs (AMD EPYC, Intel Xeon).", "r²SCAN+rVV10 force constants in VASP, 4 runs (97 to 102 atoms): 418 to 1,083 s each on 16 vCPUs (AMD EPYC, Intel Xeon).", "r²SCAN+rVV10 elastic constants in VASP, 6 runs (97 to 102 atoms): 802 to 1,478 s each on 16 vCPUs (AMD EPYC, Intel Xeon).", "HSE06 levels in VASP, 4 runs (97 to 102 atoms): 162 to 285 s each on 16 vCPUs (AMD EPYC).", "r²SCAN optical spectrum in VASP, 4 runs (97 to 102 atoms): 687 to 877 s each on 16 vCPUs (AMD EPYC)."]}